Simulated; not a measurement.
{"formula": "LuTaO4", "space_group": "P2/c", "property": "point defect", "of": {"defect": "F on O's site", "site": ["O", "4g", 0.2476, 0.0832, 0.595]}, "method": {"name": "HSE06 supercell at one k-point, with the atoms held where r²SCAN left them after a search in PBEsol, and corrected for its size", "program": "VASP 6.6.1, with our DFT code for the band gap and the permittivities, and pydefect 0.10.1 for the correction", "known_error": "Twenty donors' levels were 0.13 eV from measured ones on average, but the eight deeper than 0.1 eV were 0.3 off and the worst 1.2."}, "notes": ["Only the nearest neighbours are listed, so longer bonds may be left out.", "The remaining notes are on the crystal's structure and ground state.", "In a wide-gap oxide of Ti, V, Nb, Ta, Mo or W, the gap in r²SCAN is typically 0 to 15% below the measured edge of absorption, by our tests.", "With spin–orbit coupling a gap in r²SCAN is usually too narrow, so it needn't be nearer the real one than the gap without."], "caution": "Some of these results are doubtful; see the notes after them.", "structure": {"cell": {"a": 5.054, "b": 5.426, "c": 5.232, "beta": 96.04}, "sites": [["Lu", "2e", 0, 0.231, 0.25], ["Ta", "2f", 0.5, 0.6968, 0.25], ["O", "4g", 0.2476, 0.0832, 0.595], ["O", "4g", 0.2669, 0.4328, -0.001]], "relaxed_in": "r²SCAN", "starting_structure": "a calculated one from the Materials Project"}, "values": {"host_band_gap_eV": 5.75, "stable_charges": [1, 0, -1], "transition_levels": [{"charges": "+1/0", "above_valence_band_eV": 4.87, "below_conduction_band_eV": 0.88}, {"charges": "0/-1", "above_valence_band_eV": 5.39, "below_conduction_band_eV": 0.37}]}, "ground_state": {"method": "r²SCAN", "program": "our DFT code", "energy_above_hull_meV_per_atom": 0, "magnetic_order": "none"}, "notes_on_the_results": {"notes": ["Charges from +1 to −1 were calculated, in a supercell of 96 atoms whose images lie 10.9 Å apart. There, at one mean-value k-point, away from Γ, VASP relaxed ten defect structures with PBEsol, and then, with r²SCAN, the best at each charge that the defect held. A relaxation stops, often at its first step in the second functional, once it is predicted to gain under 4 meV more in the first or 8 meV in the second, and that gain is counted. One that runs out of steps may have up to 50 meV left. The size correction (after Kumagai and Oba) uses a static permittivity of 14 to 26 by axis. Of two sites it is on the one that is lowest at a charge of +1, by 0.28 eV in PBEsol. Its other charges were started only there, and on another site its levels may differ.", "VASP then ran HSE06 on three of the defect's structures and on the perfect cell, with the atoms held. Those are the states that were stable in r²SCAN or might become so, and the hybrid hasn't tested any other charge. The valence-band top is the perfect cell's highest level, moved by r²SCAN's step from its k-point to the true top, and the gap of 5.8 eV is HSE06's by our DFT code. These values leave out spin–orbit coupling, which narrows the ground state's gap by 0.10 eV.", "As the Fermi level rises through the gap, the defect's charge goes from +1 to 0, then −1. (+1/0) lies 4.87 eV above the valence-band top and 0.88 eV below the conduction-band bottom. (0/−1) lies 5.39 eV above the valence-band top and 0.37 eV below the conduction-band bottom.", "Counting from the valence-band top, the study from r²SCAN's energies, in the same gap, has (+1/0) at 4.49 eV; (0/−1) unsettled at 5.66 eV. That study's energy at a charge of 0 isn't plain r²SCAN's, whose self-interaction tends to spread a carrier. The trapped electron's energy is taken from its orbital, as calculated in the same structure without that carrier.", "At a charge of +1, it has 1 Ta at 2.05 Å and 2 Lu at 2.35 to 2.43 Å, where O had 1 Ta at 1.87 Å and 2 Lu at 2.23 to 2.31 Å. At a charge of 0, with one unpaired electron and 87% of the atoms' spin on one Ta, it has 1 Ta at 2.10 Å and 2 Lu at 2.27 to 2.34 Å, where O had 1 Ta at 1.87 Å and 2 Lu at 2.23 to 2.31 Å. At a charge of −1, it has 1 Ta at 2.14 Å, 2 Lu at 2.35 Å and 1 O at 2.51 Å, where O had 1 Ta at 1.87 Å, 2 Lu at 2.23 to 2.31 Å and 1 O at 2.68 Å.", "With self-interaction taken out, the study in r²SCAN traps an electron 1.27 eV from the conduction-band bottom, at a charge of 0. Methods can differ by half an eV or more on such a carrier, even on one structure.", "At a charge of −1 the extra electrons spread widely from each of the search's usual starting structures that settled in PBEsol, whose conduction band lies too low. So four distorted starting structures were relaxed again at a k-point where that band lies 0.15 eV higher. The lowest structure that kept those electrons localised was relaxed in r²SCAN at the usual k-point, and kept them there too.", "In the study in r²SCAN, the last electron at a charge of −1 is bound hardly more deeply, if at all, than one that traps itself in the perfect crystal, which gains 0.53 eV with its self-interaction avoided. So it may belong or pass to the host, and that charge may not be stable. In such a compound of Ta, HSE06's gap may be too wide as well as too narrow, and the levels' depths err with it."]}, "run_times": {"this_property": ["Our DFT code, r²SCAN single point (12 atoms, 72 k-points): 11 s on 4 vCPUs (Intel Xeon).", "Our DFT code, HSE06 single point with band energies (12 atoms, 40 k-points, bands at 5 k-points): 46 s on 16 vCPUs (AMD EPYC).", "Our DFT code, r²SCAN single point with band energies (12 atoms, 126 k-points, bands at 4 k-points): 14 s on 4 vCPUs (Intel Xeon Platinum 8259CL).", "Our DFT code, r²SCAN DFPT Γ-point phonons, permittivity and Born charges with their ground state (12 atoms, 72 k-points, further k-points of its own for the field's response): 4 s on one H100 GPU.", "pydefect, finite-size charge corrections, 16 runs: 2 to 3 s each on 4 vCPUs, summing to 40 s.", "Its runs, timed or not, include those on the perfect crystal, and the semilocal search for the defect's structures."]}}